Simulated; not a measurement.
{"formula": "MgCu8Zn2", "space_group": "Immm", "property": "optical response and colour of a metal", "method": {"name": "r²SCAN", "program": "dft", "known_error": "In our tests on 21 metals, its reflectance near 633 nm missed the measured one by 4 percentage points in the median, but by 19 to 28 in copper, TiN and AuAl₂, and in an earlier test by 38 in VN."}, "notes": ["The spectrum is that of independent particles, without local fields or spin–orbit coupling. The free electrons' damping isn't calculated, but taken as 0.1 eV. The transitions between bands are smeared by 0.1 eV, and their lifetimes, which would smooth peaks and dips, are left out.", "A reflectance is a flat surface's at normal incidence, and the colour is that of its mirror reflection in daylight. They and ε are means over polarisations. The film is free-standing and has that mean ε, and the sunlight is AM1.5G. The sphere is far smaller than the wavelength, and a value for a range is a mean over photon energy.", "r²SCAN puts the filled d bands of Cu too high, so any transitions from them begin too low, in a true metal by some tenths of an eV.", "The lowest plasmon is taken as the first energy at which ε₁ rises through zero with an ε₂ under 2, or under 5 if that zero is sharp. The strongest peak of energy loss can lie far higher. Over 8 eV ε₁ often grazes zero, so the plasmon can be many eV wide, and another zero could have counted. Its energy hasn't been tested against measurement."], "values": {"unscreened_plasma_energy_of_free_electrons_eV": 7.4, "least_unscreened_plasma_energy_over_polarisations_eV": 7.0, "polarisation_of_plasmon_and_onset": "along b", "lowest_plasmon_eV": 10.9, "interband_onset_eV": null, "reflectance_percent": {"450 nm": 60, "550 nm": 82, "633 nm": 89, "650 nm": 90}, "permittivity_at_633_nm": {"ε1": -18, "ε2": 5.3}, "interband_ε2": {"0.5 eV": 134, "0.75 eV": 57, "1 eV": 28, "1.25 eV": 15, "1.5 eV": 8.1, "2 eV": 4.4, "3 eV": 5.9, "5 eV": 5.7}, "plasmonic_quality_−ε1/ε2_at_633_nm": 3.5, "colour_CIELAB": {"L*": 92, "a*": -1, "b*": 17, "C*": 17}, "sunlight_absorbed_by_an_opaque_piece_percent": 16, "daylight_through_a_10_nm_film_percent": 44, "width_of_hyperbolic_range_eV": 0.0, "absorption_of_a_small_sphere_in_water_um2_per_um3": {"400 to 700 nm": 28, "700 to 1350 nm": 1.1}, "mean_interband_ε2_from_800_to_2500_nm": 40}, "structure": {"cell": {"a": 2.71, "b": 8.32, "c": 12.439}, "sites": [["Mg", "2a", 0, 0, 0], ["Cu", "4h", 0, 0.2207, 0.5], ["Cu", "4j", 0.5, 0, 0.1885], ["Cu", "8l", 0, 0.2481, 0.1655], ["Zn", "4i", 0, 0, 0.361]], "relaxed_in": "r²SCAN", "starting_structure": "a calculated one from the Alexandria database"}, "ground_state": {"method": "r²SCAN", "program": "dft", "energy_above_hull_meV_per_atom": 95, "magnetic_order": "none"}, "notes_on_the_results": {"notes": ["The free electrons' plasma energy is 7.40 eV (7.0 along a, 8.0 along b and 7.2 along c). The plasmon is given for light polarised along b, where the crystal conducts best. With the transitions between bands, the lowest plasmon lies at 10.90 eV, where that polarisation's ε₁ rises through zero and ε₂, with the free electrons' part, is 1.6.", "Up to 8 eV, the mean ε₂ of the transitions between bands has a local peak of 7.1 at 3.8 eV. For light polarised along b, the ε₂ of the transitions between bands is already over 1 at 0.3 eV, the lowest energy that is looked at, so no onset is given. A clear window, in which it stays under 1 just above the plasmon, is looked for only where the plasmon lies under 5 eV.", "At 633 nm, depending on the polarisation, it reflects 86% along a, 91% along b and 89% along c, a contrast of 5 points.", "The absorption of a small sphere of it in water has no strong, clear peak between 0.5 and 5 eV, but rises to 93 μm² per μm³ by 5 eV. The sphere's plasmon needs ε₁ near −3.5 and a small ε₂."]}, "run_times": {"this_property": ["r²SCAN single point with independent-particle optics (11 atoms, 432 k-points, 216-point k-mesh for the optics, 141 bands, k·p interpolation between the k-points): 4.9 min on 4 vCPUs (Intel Xeon)."]}}